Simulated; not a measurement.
{"formula": "ZnGaAlTe4", "space_group": "I-4", "property": "orbital make-up of the electronic states", "method": {"name": "r²SCAN+rVV10, with Löwdin's projections of the states", "program": "our DFT code", "known_error": "In our tests on 61 crystals, our DFT code and VASP agreed within 0.05 eV on a centre and 1 point on a share nine times in ten, but another choice of orbitals often changes a share by 10 to 60% of itself, and typically moves a centre by 0.1 eV, or by 0.3 for an early metal's d and 0.7 for a metal's p."}, "notes": ["Our DFT code projects the states on free atoms' orbitals, made orthogonal by Löwdin's method, and our own script averages over energy, so counts and shares are approximate.", "A shell's centre is the mean energy of the middle 80% of its filled states, over all its element's atoms, and its marks are the means around their 10% and 90% points. Its count includes its share of the bonds, so a formally empty shell has one too.", "In our tests against measurement (in arXiv:1505.05245 and arXiv:2007.11150), r²SCAN put the d states of Zn and Cd 1.6 to 3.2 eV too high.", "Energies are from the valence-band top, and states are counted down to −17 eV. A shell may have gaps between its marks, so its centre is a mean and needn't be a level. Weight in a distant band can pull a mark far out, and the centre too.", "The shares of the highest filled and the lowest empty state are means over any states that are degenerate with them. Those within 0.3 eV can differ, since a flatter band nearby can outweigh that state.", "The rest of the states lies in shells that aren't named, such as most elements' outer s, or in no orbital, as between the atoms. Most metals' empty p shells aren't projected on, so their neighbours' counts and shares take in part of that weight.", "These states are calculated without spin–orbit coupling, which would split Te 5p.", "The remaining notes are on the crystal's structure and ground state.", "The gap in r²SCAN+rVV10 is typically 20 to 30% too narrow, by our tests.", "With spin–orbit coupling a gap in r²SCAN+rVV10 is usually too narrow, so it needn't be nearer the real one than the gap without."], "values": {"filled_shells": {"Zn 3d": {"electrons_per_atom": 10.0, "centre_eV": -6.87, "lower_mark_eV": -7.0, "upper_mark_eV": -6.7}, "Ga 4s": {"electrons_per_atom": 1.1, "centre_eV": -6.98, "lower_mark_eV": -11.7, "upper_mark_eV": -4.2}, "Ga 4p": {"electrons_per_atom": 1.9, "centre_eV": null, "lower_mark_eV": null, "upper_mark_eV": -1.4}, "Al 3p": {"electrons_per_atom": 1.8, "centre_eV": null, "lower_mark_eV": null, "upper_mark_eV": -1.4}, "Te 5s": {"electrons_per_atom": 1.7, "centre_eV": -10.91, "lower_mark_eV": -11.8, "upper_mark_eV": -6.6}, "Te 5p": {"electrons_per_atom": 4.5, "centre_eV": -2.34, "lower_mark_eV": -5.2, "upper_mark_eV": -0.6}}, "shares_within_0.3_eV_of_the_valence_band_top_percent": {"Te 5p": 91, "Ga 4p": 2, "Te 5s": 2, "Al 3p": 1, "Zn 3d": 1, "the rest": 3}, "shares_within_0.3_eV_of_the_conduction_band_bottom_percent": {"Te 5p": 43, "Ga 4s": 30, "Al 3p": 4, "Ga 4p": 2, "Te 5s": 2, "the rest": 19}, "shares_of_the_highest_filled_state_percent": {"Te 5p": 93, "Te 5s": 1, "Ga 4p": 1, "Zn 3d": 1, "the rest": 3}, "shares_of_the_lowest_empty_state_percent": {"Te 5p": 45, "Ga 4s": 32, "Al 3p": 2, "the rest": 20}}, "structure": {"cell": {"a": 5.988, "c": 11.8}, "sites": [["Zn", "2a", 0, 0, 0], ["Ga", "2b", 0, 0, 0.5], ["Al", "2c", 0, 0.5, 0.25], ["Te", "8g", 0.2336, 0.2634, 0.6335]], "relaxed_in": "r²SCAN+rVV10", "starting_structure": "a calculated one, made by putting other elements into a structure from the Materials Project or the Crystallography Open Database and relaxing it with the learned potential PET-OMat"}, "ground_state": {"method": "r²SCAN+rVV10", "program": "our DFT code", "energy_above_hull_meV_per_atom": 1, "magnetic_order": "none"}, "notes_on_the_results": {"notes": ["Part of Ga 4p lies far down, among the s bands, which pull its lower mark down to −11.1 eV, and can pull its centre too, which comes out at −4.67 eV, so neither is given as a value.", "Part of Al 3p lies far down, among the s bands, which pull its lower mark down to −11.2 eV, and can pull its centre too, which comes out at −4.79 eV, so neither is given as a value."]}, "run_times": {"this_property": ["Our DFT code, r²SCAN+rVV10 single point with density of states (7 atoms, 5×5×5 k-mesh, 11×11×11 k-mesh for the density of states): 26 s on 16 vCPUs (AMD EPYC)."]}}